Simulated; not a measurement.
{"film": "amorphous In–Ga–Zn oxide (In:Ga:Zn = 5:1:6)", "defect": "two H in an oxygen vacancy", "method": "Plane-wave PAW DFT in VASP 6.6.1, with the potentials In_d, Ga_d_GW, Zn, O and H, at 450 eV, in a periodic amorphous cell of about 72 metal atoms, made self-consistent at the one k-point (¼, ¼, ¼). Each run begins with a rough one in PBEsol, which in a charged cell gives a BRMIX warning, as it starts from neutral atoms. Every run is a single point at a structure that r²SCAN relaxed in our DFT code, in a cell that a learned potential had quenched. A defect's structure is a minimum from a search about one site. It needn't be the lowest there, nor its charge the stable one. The cell has one defect for about 100 O, and a uniform background cancels any charge. Its O are matched to the perfect film's by the least movement, which also names any vacant site, and a distance from the defect is from the nearest of that site and its H. r²SCAN and LAK are meta-GGAs, and HSE06 is a screened hybrid. A shift is a core electron's binding energy, as XPS sees it, less its element's mean in the perfect cell. An initial-state shift has no hole, and is that of the depth of r²SCAN's 1s level, for the metals too. A shift with the hole comes from the cost in total energy of taking an electron from one atom's O 1s, In 3d, Ga 2p or Zn 2p shell and out of the cell, while the valence electrons relax, without spin, and the atoms and the other core electrons are held. That cost less the 1s level's depth is set against its mean over eight O, or two atoms of that metal, drawn at random from the perfect cell, and the difference is added to the initial-state shift. A defect's cell is aligned with the perfect one on the levels of the half of the atoms that lie furthest from the defect. The atoms described are any hydroxyl's O, the nearest metal to any H on metal and, where electrons are trapped, the nearby metal or pair of metals whose spheres gain most s electrons in r²SCAN. Beside an H, those must also match the metals that hold the electrons in our DFT code. If that leaves no O or no metal, the most changed one is added, which is that within 4 Å whose 1s level the defect moves most, up or down. In, Ga and Zn count as bonded to O within 2.65, 2.35 and 2.5 Å, and to H within 2.45, 2.2 and 2.25, and H to O within 1.3.", "film's_making": "The film is modelled by 7 cubic, periodic and stoichiometric cells of 162 atoms, with no surface and no hydrogen of their own. A learned potential cooled each from a melt, at 10 K/ps from 1,900 to 700 K, at no pressure. 1 more of this film's cells was dropped for beginning to crystallise. r²SCAN relaxed the cells to zero pressure, though a cube keeps a shear stress of about 1 GPa, and aged them: it put a vacancy (neutral, and +2) or a proton at each O, or a hydride beside each metal atom, relaxed, undid that and relaxed again, and kept any form that was over 0.04 eV lower with no O–O or metal–metal bond. A wider search can still find lower ones. A sputtered or ALD film isn't made so, and its structure may differ.", "known_errors": "An initial-state shift can have the wrong sign beside a defect: in our first 450 or so defects, r²SCAN's hole added 0.4 to 1.0 eV at a hydroxyl, and took 0.3 to 1.0 eV from a metal with trapped electrons, 0.2 ± 0.1 from a hydride's metal and 0.1 ± 0.2 from an O beside a vacancy. Beside a charged defect that was alone, with no free carriers, the shifts would be roughly 0.2 eV higher for each positive charge and lower for each negative one, which can be 100% of them, and that isn't added. The few drawn atoms leave the zero of the shifts with a hole unsure by about 0.04 eV, or 8% of a shift of 0.5 eV. In five defects' cells, a cutoff of 600 eV or four k-points moved r²SCAN's shifts by at most 0.01 eV, or 2% of their mean size. Between gases, such shifts were within about 5% of those of PySCF with all electrons, though each metal had only two or three gases. No larger cell was tried, and no second code has repeated a film.", "lab_check": "Against hydroxyls' measured O 1s shifts in eight crystalline hydroxides and oxyhydroxides, r²SCAN's were 14% (0.16 eV) off on average, mostly too small, which passes our bar of 25%. LAK's and HSE06's were 12% off. In amorphous InGaZnO₄, ZnGa₂O₄ and ZnAl₂O₄, seven separations of O 1s from a metal's line, less the same in that metal's own oxide, were 92% (0.23 eV) off in r²SCAN, which misses that bar, though the sources themselves scatter by 0.1 to 0.3 eV. The shifts of metal–metal bonds in GaSe and InSe had the right sign and were 33% too small, but are too few for a test. No shift at a vacancy or a hydride was checked.", "series": "XPS shifts: pairs of H in oxygen vacancies in amorphous In–Ga–Zn oxide (In:Ga:Zn = 5:1:6)", "cell": {"name": "cell 7, site 121", "atoms_with_no_defect": "In30 Ga6 Zn36 O90", "side_Å": 12.73, "film's_density_g/cm³": 6.14}, "charge": "+2", "hydrogen_is": "one H on metal and a hydroxyl", "metals_about_the_vacant_site_in_the_perfect_film": "In2Ga", "atoms_within_4_Å_of_the_defect_or_described_below,_by_their_numbers_in_this_cell,_xyz_in_Å": "the vacant site: -0.34 -0.06 -0.08; H 161: 0.00 0.00 0.00; H 162: 0.85 1.99 -1.43; O 119: 0.18 1.63 -2.06; Ga 32: 0.71 -0.67 -1.36; O 140: 2.05 2.96 -0.62; In 9: 0.23 0.94 1.95; O 113: -1.04 -1.76 -1.59; In 1: -2.60 -0.77 -0.56; Zn 57: 0.54 4.03 0.05; In 13: -0.94 3.33 -2.73; O 83: 1.78 -0.47 1.86; In 10: 2.68 3.65 -2.50; O 135: 2.60 -0.18 -0.88; Zn 43: 3.10 1.43 0.06; In 4: 1.07 0.97 -4.18; O 75: -3.04 1.05 0.29; O 120: -0.38 2.76 1.27; Zn 63: 2.56 -1.64 0.51; O 110: 2.83 1.98 -3.83; O 111: 1.00 4.45 -3.36; O 156: -2.54 -1.85 1.26; O 136: 1.48 -2.54 -1.09; O 115: -0.63 4.94 -1.19; O 82: 0.90 -0.82 -3.19; O 79: -0.46 -0.40 3.45; O 103: -0.49 2.30 -4.67; Zn 64: -2.15 -1.11 3.02; In 17: -0.29 -3.75 -1.04", "atoms": [{"line": "O 1s of atom 119", "is": "a hydroxyl's O", "neighbours_(and_how_many_O_each_metal_has)": "In at 2.14 Å (6 O), In at 2.40 Å (5 O); H at 0.988 Å", "from_the_defect_Å": 0.99, "in_the_perfect_film": "Ga at 1.87 Å (4 O), In at 2.13 Å (6 O), In at 2.35 Å (6 O), In at 2.43 Å (5 O)", "moved_from_there_Å": 0.54, "initial-state_shift_in_r²SCAN_eV": 0.33, "of_which_the_change_from_the_perfect_film_eV": 0.26, "shift_with_the_hole_eV": {"r²SCAN": 0.9, "LAK": 1.07, "HSE06": 0.92}}, {"line": "Ga 2p of atom 32", "is": "the nearest metal to an H on metal", "neighbours": "O at 1.84, 2.01, 2.04 and 2.07 Å; H at 1.68 Å; nearest metal Zn at 2.80 Å", "from_the_defect_Å": 1.68, "in_the_perfect_film": "O at 1.82, 1.86, 1.87 and 1.91 Å; nearest metal In at 3.00 Å", "moved_from_there_Å": 0.87, "initial-state_shift_in_r²SCAN_eV": 0.45, "of_which_the_change_from_the_perfect_film_eV": 0.23, "shift_with_the_hole_eV": {"r²SCAN": 0.2, "LAK": 0.25, "HSE06": 0.2}}], "other_atoms_within_4_Å": {"columns": "the atom (and its neighbours), its distance from the defect in Å, its initial-state shift in r²SCAN, and the change in that from the perfect film, in eV", "rows": ["O 140 (InZn2, was In2Zn2) 1.74 -0.07 -0.09", "In 9 (4 O and 1 H, was 5 O) 2.17 0.70 0.36", "O 113 (In2GaZn, was In3Zn) 2.38 0.46 0.43", "In 1 (4 O, was 5 O) 2.42 0.47 0.47", "Zn 57 (4 O) 2.54 0.04 -0.08", "In 13 (6 O) 2.59 -0.10 -0.05", "O 83 (InZn3) 2.61 -0.08 0.01", "In 10 (5 O, was 6 O) 2.69 -0.17 -0.32", "O 135 (GaZn3) 2.75 0.36 -0.39", "Zn 43 (4 O) 2.75 -0.14 -0.23", "In 4 (5 O) 2.94 0.00 -0.17", "O 75 (In2Zn) 2.95 0.11 0.36", "O 120 (In2Zn) 3.06 0.53 0.11", "Zn 63 (4 O) 3.09 0.26 0.04", "O 110 (In3) 3.11 -0.08 0.03", "O 111 (In3Zn) 3.13 -0.27 0.06", "O 156 (InGaZn) 3.14 -0.07 0.13", "O 136 (In2GaZn, was In2Zn2) 3.14 0.41 0.14", "O 115 (In2Zn2) 3.31 0.21 -0.02", "O 82 (In2GaZn) 3.32 -0.20 -0.40", "O 79 (InZn3) 3.50 0.13 -0.07", "O 103 (In4) 3.51 0.14 -0.06", "Zn 64 (4 O) 3.75 -0.26 -0.04", "In 17 (5 O) 3.81 0.29 -0.01"]}, "initial-state_shifts_in_r²SCAN_of_the_cell's_88_O_other_than_a_hydroxyl's": {"mean_change_from_the_perfect_film_of_the_14_within_4_Å_eV": 0.02, "greatest_eV": {"here": 0.71, "at_the_same_sites_in_the_perfect_film": 0.75}, "number_over_+0.8_eV": {"here": 0, "at_the_same_sites_in_the_perfect_film": 0}}, "rough_addition_to_the_shifts_beside_the_defect_if_it_were_alone,_with_no_background_or_free_carriers,_as_a_point_charge_in_the_film's_calculated_static_permittivity_eV": 0.39, "mean_seconds_for_one_hole_on_16_vCPUs,_with_the_last_two_starting_from_r²SCAN's_orbitals": {"the start in PBEsol": 220, "r²SCAN": 457, "LAK": 498, "HSE06": 2648}, "run_times": ["r²SCAN ground state, with core levels and field gradients, in VASP, 2 runs (162 to 163 atoms): 593 to 623 s each on 16 vCPUs (AMD EPYC, Intel Xeon).", "single points with a core hole in r²SCAN, then LAK, then HSE06, in VASP, 2 runs (163 atoms): 3,533 to 4,116 s each on 16 vCPUs (AMD EPYC).", "LAK ground state, with core levels and field gradients, in VASP (163 atoms): 557 s on 16 vCPUs (AMD EPYC).", "HSE06 ground state, with core levels and field gradients, in VASP (163 atoms): 3,304 s on 16 vCPUs (AMD EPYC)."]}